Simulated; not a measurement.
{"material": "amorphous Sn₇₈Al₂₂ oxide", "nominal_atomic_percent": {"Al": 7.61, "O": 65.4, "Sn": 26.99}, "how_its_cells_were_made": "The learned potential PET-MAD-S 1.6 cooled 6 melts of about 103 atoms (starting temperature 3200 to 3600 K) at 70 to 78 K/ps, with its pressure corrected to DFT's, to 45% of their starting temperature, and then to 300 K in a few ps. VASP, in r²SCAN+rVV10 without spin, then relaxed each glass's atoms and volume at 0 K. Springs kept the hot anions from pairing. So fast a quench leaves more disorder than a real glass has, and the composition may really crystallise or unmix.", "cells": 6, "density": {"method": "The volume that VASP's r²SCAN+rVV10 gave after the learned potential's quench.", "known_error": "It was 4% from the measured density (root mean square) in 45 oxide glasses and dense films.", "g_per_cm3": 5.98}, "thermal_conductivity": {"method": "Calculated by the harmonic theory of Allen and Feldman, in r²SCAN+rVV10 without spin, by our plane-wave PAW DFT code. That relaxed each cell's atoms again at its volume, to 0.003 eV/Å, and found its force constants by perturbation theory, at 500 eV and Γ. They were interpolated to 4×4×4 wavevectors, with the long-ranged forces of the Born charges. A mode's diffusivity sums its couplings to the others by the heat flux, and we gave that sum's delta function a Gaussian's standard deviation of 1.2 meV, which is four spacings of the lower half of the modes. The modes have Bose–Einstein statistics, and the structure is frozen at every temperature. Anharmonicity, the long free paths of sound waves, any electrons' heat and a film's interfaces are left out.", "known_error": "It usually reads low, and it failed its check on films. For about 55 bulk oxide glasses at room temperature, it gave a median 0.8 of the measured value, and 0.65 to 1.1 for eight in ten. About a quarter of those were measured as diffusivities, which we multiplied by our own heat capacities. For 19 oxide and nitride films the median was 0.8 too, but that range was 0.5 to 1.6, and it predicted the changes between one laboratory's films no better than assuming none. In–Zn and In–Ga–Zn oxides read 0.45 to 0.75, and no oxide of Hf or Zr could be checked. Other temperatures are nearly unchecked, and the cold values can be much lower still, as Si₃N₄'s was at 100 K.", "numerical_tests": "In tests on three to fourteen oxide cells each, other k-points, a higher cutoff or HSE06 moved the value at 300 K by under 2%. Twice the atoms moved Al₂O₃'s by 2%, and SiO₂'s by −1 ± 8%. VASP's force constants, with our own sum, agreed within 3% in two cells.", "cautions": ["Some of these results are doubtful; see the notes after them."], "at_300_k_w_per_m_k": 0.822, "its_standard_error_over_the_cells": 0.01, "by_cell_at_300_k_w_per_m_k": {"1": 0.782, "2": 0.84, "3": 0.812, "4": 0.851, "5": 0.81, "6": 0.836}, "thermal_diffusivity_at_300_k_mm2_per_s": 0.336, "by_temperature_w_per_m_k": {"100 K": 0.417, "150 K": 0.572, "200 K": 0.684, "250 K": 0.764, "300 K": 0.822, "400 K": 0.894, "500 K": 0.935, "600 K": 0.959}, "notes_on_the_results": {"cautions": ["In cells 4 and 6, some interpolated modes away from Γ are imaginary, and are left out."]}}, "minimum_thermal_conductivity": {"method": "Cahill and Pohl's formula, for comparison, with the speeds of sound from Voigt's averages of VASP's r²SCAN+rVV10 elastic constants. For those a learned potential proposed how the ions follow a strain.", "known_error": "For about 75 oxides and nitrides, the value at 300 K was a median 1.0 times the measured one, and 0.7 to 1.6 for eight in ten. Such cells' Young's moduli average about a fifth under the measured ones, so the speeds are probably a tenth low.", "longitudinal_and_transverse_speeds_km_per_s": [5.48, 2.84], "at_300_k_w_per_m_k": 1.0, "at_high_temperature_w_per_m_k": 1.2}, "thermodynamics": {"method": "Our harmonic sums over the same r²SCAN+rVV10 modes of our DFT code, at constant volume.", "known_error": "They weren't checked against measurements. They leave out anharmonicity, expansion, the glass transition and the configurational entropy.", "heat_capacity_j_per_g_k": {"100 K": 0.158, "150 K": 0.245, "200 K": 0.315, "250 K": 0.369, "300 K": 0.409, "400 K": 0.462, "500 K": 0.493, "600 K": 0.512}, "vibrational_entropy_at_300_k_j_per_k_and_mole_of_atoms": 18.2, "zero_point_energy_mev_per_atom": 73.3}, "vibrations": {"method": "Our sums over the same harmonic r²SCAN+rVV10 modes and Allen–Feldman diffusivities of our DFT code, with the cells pooled. A participation ratio is 1 where all atoms share a mode's energy equally.", "known_error": "They weren't checked against measurements. In four cells of various glasses, VASP's wavenumbers agreed within about 5 cm⁻¹ (root mean square). So small a cell describes the lowest band poorly, and overstates a localised mode's participation ratio.", "columns": ["per cent of the modes", "their mean diffusivity in mm²/s", "per cent of the conductivity at 300 K", "their mean participation ratio at Γ", "per cent of the infrared intensity at Γ, by the Born charges of every cell"], "by_wavenumber_per_cm": {"0 to 50": [1.2, 1.206, 5.7, 0.14, 0.3], "50 to 100": [5.9, 0.565, 13.4, 0.23, 1.0], "100 to 150": [8.7, 0.45, 15.5, 0.29, 1.9], "150 to 200": [8.8, 0.398, 13.5, 0.35, 3.2], "200 to 250": [8.7, 0.347, 11.2, 0.4, 5.2], "250 to 300": [7.9, 0.292, 8.2, 0.4, 7.9], "300 to 350": [6.6, 0.26, 5.8, 0.39, 6.8], "350 to 400": [6.1, 0.229, 4.4, 0.33, 7.7], "400 to 450": [6.2, 0.225, 4.1, 0.3, 7.4], "450 to 500": [6.4, 0.251, 4.3, 0.31, 10.3], "500 to 550": [6.3, 0.267, 4.2, 0.29, 11.7], "550 to 600": [5.6, 0.249, 3.1, 0.27, 9.5], "600 to 650": [4.9, 0.221, 2.2, 0.23, 7.3], "650 to 700": [4.9, 0.225, 2.0, 0.22, 7.6], "700 to 750": [4.5, 0.181, 1.3, 0.17, 4.5], "750 to 800": [3.8, 0.127, 0.7, 0.12, 3.6], "800 to 850": [2.3, 0.1, 0.3, 0.08, 2.3], "850 to 900": [1.0, 0.053, 0.1, 0.03, 1.4], "900 to 950": [0.1, 0.021, 0.0, 0.02, 0.2], "950 to 1000": [0.1, 0.015, 0.0, 0.02, 0.1]}}, "dielectric_response": {"method": "Perturbation theory in r²SCAN+rVV10 by our DFT code, on a shifted 2×2×2 mesh, with the ions' part from the harmonic modes at Γ. One soft mode can dominate that part in a cell, so these are medians over every cell.", "known_error": "These weren't themselves checked against measurements. In 356 oxide cells both constants were a median 2% above those of a method in VASP, whose static constant erred by about 25% against measured oxides. That one was 1.6 to 1.8 times too high for five of nine films with much La or Zr, and only 0.4 to 0.6 of the four highest measured constants, those of Nb₂O₅, SrTa₂O₆, LaLuO₃ and a bismuth borate.", "electronic_dielectric_constant": 4.02, "static_dielectric_constant": 15.9, "mean_born_charges_e": {"Al": 2.96, "O": -2.03, "Sn": 4.09}}, "run_times": ["r²SCAN+rVV10 relaxation, perturbation theory with a field and Allen–Feldman sums in our DFT code, 6 runs (101 to 104 atoms): 555 to 707 s each on 16 vCPUs (AMD EPYC)."]}